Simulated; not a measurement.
{"reaction": "La(iPr-fmd)3 + HF → LaF(iPr-fmd)2 + HiPr-fmd", "what": "Exchange of iPr-fmd in tris(N,N'-diisopropylformamidinato)lanthanum with HF, in the gas", "ligands": {"iPr-fmd": "N,N'-diisopropylformamidinato"}, "about": "Each species is calculated as one uncharged molecule in vacuum, in its lowest form found, whatever its form in a real solid, liquid or vapour. Molecules are chosen to fill series, and some have never been made.", "series": ["Exchange of iPr-fmd in M(iPr-fmd)3 with HF, in the gas", "Exchange of X in LaX3 with HF, in the gas", "Exchange of iPr-fmd in La(iPr-fmd)3 with a co-reactant, in the gas"], "method": {"program": "The DFT code, in Gaussian basis sets, with all electrons and scalar relativity (X2C).", "structures": "Shapes, conformers and spins were searched with the learned potential OrbMol-v2. The lowest few of each spin were then relaxed in PBE0-D3(BJ), which also gave the harmonic vibrations. That used x2c-TZVPPall on C and H, and the energies' basis on other atoms.", "energies": "Single points on those structures, each with a search for lower electronic states, in x2c-TZVPPall (quadruple zeta from K on) with added diffuse functions, and with no counterpoise correction. Open shells are unrestricted, and so is a singlet where that lowers it. Each species has the spin that is lowest in ωB97M-V, which is the main method. ωB97M(2) is a double hybrid.", "thermal_terms": "An ideal gas at 1 bar, of rigid rotors with PBE0-D3(BJ)'s unscaled harmonic vibrations. The entropy of modes under about 100 cm⁻¹ is damped by Grimme's formula. Only one conformer counts, so entropies and free energies of floppy molecules are rough. All the methods share these terms, and the spin–orbit shift.", "charges_and_bond_orders": "Intrinsic charges and spin populations come from the DFT code's own form of intrinsic atomic orbitals, and bond orders are Wiberg–Mayer indices in similar orbitals.", "spin_orbit_coupling": "Its shift is that of self-consistent two-component PBE0, in a triple-zeta basis with spin–orbit core potentials on heavy atoms. A light degenerate radical has its first-order lowering instead, and a free F, Cl or Br atom has its hydride's shift plus that lowering (an atom's from the DFT code's built-in PBE atom)."}, "check_against_measurements": "This reaction counts as unchecked, as the check had too few cases like it. On 30 measured exchange enthalpies (nearly all the mean, per ligand, of replacing all of a centre's halides, methyls or hydrides with HF or water), ωB97M-V is off by a mean of 5 kJ/mol (11%), and passes the marks that were set beforehand.", "check_of_the_search": "Of 139 random reactions that were searched again, with 2.5 times the effort and other random starts, 0 of 263 species and 2 of 32 saddles came out over 4 kJ/mol lower. The largest fall in a barrier was 41 kJ/mol (13%). The reaction enthalpies moved by a mean of 0.1 kJ/mol (0.04%). That leaves out 1 whose repeat hadn't ended.", "products_less_reactants": {"enthalpy_at_298_K_kJ_per_mol": {"ωB97M-V": -36.4, "PBE0-D3(BJ)": -37.9, "r²SCAN-D4": -48.2, "ωB97M(2)": -32.7}, "agreement": "The 4 values agree on its sign. They span 15 kJ/mol, or 43% of ωB97M-V's.", "its_parts_kJ_per_mol": {"ωB97M-V electronic energy": -42.3, "spin–orbit shift": -0.1, "PBE0-D3(BJ) zero-point energy": 11.7, "heating to 298 K": -5.7}, "PBE0-D3(BJ)_entropy_at_298_K_J_per_mol_K": 71, "ωB97M-V_Gibbs_energy_at_1_bar_kJ_per_mol": {"298 K": -57, "500 K": -74, "700 K": -91}, "D3(BJ)_dispersion's_part_of_PBE0's_value_kJ_per_mol": 33.9}, "barrier": {"path": "One step, in the reactant's spin, in which one molecule of the co-reactant binds to the centre, and passes a hydrogen to the leaving ligand's donor atom. No other mechanism was searched, and one may be faster. Any complex of the two reactants isn't calculated here. Where a Lewis acid meets a base such as NH3 or H2O, the barrier from their complex can be higher by 100 kJ/mol or more.", "no_result": "In 32 tries the learned potential OrbMol-v2 found no saddle point that joins these reactants and products. That doesn't show that there is none."}, "species": [{"species": "La(iPr-fmd)3", "name": "tris(N,N'-diisopropylformamidinato)lanthanum", "formula": "C21H45LaN6", "spin": "singlet", "starts_relaxed": {"by the learned potential": 48, "by DFT, until clearly higher": 2}, "in_PBE0-D3(BJ)": {"bonds_to_the_centre": [{"ligand": "iPr-fmd", "count": 3, "binds": "by 2 of its 2 possible donor atoms", "distances_Å": {"La–N": [2.512, 2.512]}, "sum_of_those_bonds'_orders": 0.9, "ligand's_intrinsic_charge_e": -0.41}], "angles_degrees": {"N–La–N": [54, 103, 109, 144]}, "centre's_charge_e": {"intrinsic": 1.24, "Bader": 2.21}, "dipole_moment_D": 0.01, "highest_filled_level_eV": -5.71, "orbital_gap_eV": 5.5, "zero_point_energy_kJ_per_mol": 1694.4, "entropy_at_298_K_J_per_mol_K": 937, "strongest_harmonic_infrared_bands_[cm⁻¹,km/mol]": [[1233, 406], [1377, 432], [1632, 1643], [2964, 465], [3118, 442]], "atoms_Å": "La 0.000 0.000 0.000; C -1.886 0.491 3.851; C -2.269 -0.695 2.980; C -3.630 -0.475 2.332; N -1.262 -0.914 1.970; C -0.784 -2.126 1.790; N 0.050 -2.379 0.806; C 0.653 -3.686 0.709; C 2.119 -3.624 1.117; C 0.507 -4.226 -0.705; H -2.631 0.667 4.629; H -0.919 0.326 4.328; H -1.815 1.396 3.242; H -2.336 -1.588 3.622; H -4.404 -0.298 3.082; H -3.590 0.392 1.668; H -3.918 -1.342 1.735; H -1.085 -2.940 2.474; H 0.135 -4.374 1.396; H 2.657 -2.928 0.467; H 2.596 -4.604 1.041; H 2.219 -3.268 2.144; H 1.015 -3.566 -1.413; H -0.544 -4.286 -0.992; H 0.949 -5.220 -0.796; C -0.957 -1.558 -3.907; C -2.058 -0.926 -3.069; C -2.965 -1.995 -2.472; N -1.483 -0.115 -2.024; C -1.923 1.111 -1.846; N -1.499 1.836 -0.834; C -1.903 3.217 -0.736; C -0.739 4.135 -1.090; C -2.419 3.513 0.664; H -1.372 -2.169 -4.711; H -0.333 -2.203 -3.282; H -0.317 -0.792 -4.349; H -2.668 -0.288 -3.728; H -3.402 -2.626 -3.248; H -2.391 -2.632 -1.793; H -3.774 -1.538 -1.899; H -2.656 1.537 -2.555; H -2.719 3.406 -1.452; H 0.098 3.953 -0.411; H -1.023 5.187 -1.011; H -0.393 3.944 -2.107; H -3.262 2.867 0.912; H -1.629 3.338 1.399; H -2.739 4.553 0.755; C 1.509 3.061 2.642; C 2.417 1.908 2.244; C 2.560 0.911 3.388; N 1.899 1.251 1.069; C 2.704 1.014 0.057; N 2.290 0.320 -0.981; C 3.155 0.183 -2.128; C 2.651 1.046 -3.278; C 3.242 -1.277 -2.545; H 1.889 3.578 3.525; H 1.419 3.784 1.829; H 0.508 2.687 2.876; H 3.415 2.317 2.019; H 3.239 0.103 3.112; H 1.588 0.469 3.619; H 2.942 1.393 4.290; H 3.738 1.403 0.078; H 4.167 0.526 -1.860; H 2.622 2.098 -2.987; H 1.636 0.745 -3.551; H 3.288 0.947 -4.160; H 3.900 -1.404 -3.407; H 2.251 -1.648 -2.821; H 3.619 -1.894 -1.727"}}, {"species": "HF", "name": "hydrogen fluoride", "formula": "HF", "smiles": "F", "spin": "singlet"}, {"species": "LaF(iPr-fmd)2", "name": "bis(N,N'-diisopropylformamidinato)fluorolanthanum", "formula": "C14H30FLaN4", "spin": "singlet", "starts_relaxed": {"by the learned potential": 60, "by DFT, until clearly higher": 3}, "in_PBE0-D3(BJ)": {"bonds_to_the_centre": [{"ligand": "F", "count": 1, "distances_Å": {"La–F": 2.113}, "bond_order": 0.85, "relaxed_force_constant_N_per_m": 234, "ligand's_intrinsic_charge_e": -0.52}, {"ligand": "iPr-fmd", "count": 2, "binds": "by 2 of its 2 possible donor atoms", "distances_Å": {"La–N": [2.488, 2.511]}, "sum_of_those_bonds'_orders": 0.93, "ligand's_intrinsic_charge_e": -0.4}], "angles_degrees": {"F–La–N": [112, 118], "N–La–N": [55, 103, 124, 136]}, "centre's_charge_e": {"intrinsic": 1.32, "Bader": 2.22}, "dipole_moment_D": 2.79, "highest_filled_level_eV": -5.9, "orbital_gap_eV": 5.48, "zero_point_energy_kJ_per_mol": 1134.5, "entropy_at_298_K_J_per_mol_K": 746, "strongest_harmonic_infrared_bands_[cm⁻¹,km/mol]": [[1232, 219], [1380, 342], [1626, 1406], [2971, 303], [3116, 199]], "atoms_Å": "La 0.000 0.000 0.000; F 0.305 -2.047 -0.428; C -3.780 -1.250 1.550; C -3.542 0.246 1.402; C -3.345 0.901 2.761; N -2.399 0.495 0.555; C -2.584 1.085 -0.605; N -1.582 1.270 -1.440; C -1.821 1.987 -2.671; C -1.138 1.273 -3.827; C -1.339 3.428 -2.557; H -4.648 -1.451 2.182; H -2.911 -1.729 2.009; H -3.945 -1.716 0.577; H -4.436 0.689 0.936; H -4.210 0.739 3.406; H -2.468 0.480 3.260; H -3.187 1.976 2.655; H -3.597 1.416 -0.891; H -2.904 2.005 -2.872; H -0.057 1.241 -3.664; H -1.317 1.790 -4.771; H -1.498 0.247 -3.919; H -1.858 3.946 -1.749; H -0.269 3.449 -2.337; H -1.510 3.977 -3.486; C 3.882 0.570 -1.692; C 3.244 1.756 -0.983; C 2.793 2.809 -1.983; N 2.128 1.321 -0.174; C 2.209 1.433 1.133; N 1.247 0.988 1.913; C 1.347 1.200 3.339; C 0.958 -0.069 4.080; C 0.476 2.373 3.770; H 4.733 0.885 -2.301; H 4.227 -0.175 -0.973; H 3.156 0.087 -2.353; H 4.004 2.210 -0.328; H 2.347 3.664 -1.473; H 2.042 2.390 -2.658; H 3.630 3.162 -2.589; H 3.105 1.895 1.585; H 2.391 1.439 3.593; H 1.595 -0.904 3.784; H -0.078 -0.336 3.854; H 1.040 0.063 5.160; H 0.540 2.538 4.848; H -0.568 2.180 3.513; H 0.783 3.289 3.262"}}, {"species": "HiPr-fmd", "name": "N,N'-diisopropylformamidine", "formula": "C7H16N2", "smiles": "CC(C)N=CNC(C)C", "spin": "singlet"}], "run_times": ["search over shapes, conformers and spins, with the learned potential OrbMol-v2, 4 runs (2 to 73 atoms): 10 to 612 s each on 4 vCPUs (AMD EPYC, Intel Xeon).", "PBE0-D3(BJ) relaxations and vibrations, in the DFT code (73 atoms): 108 s on one H200.", "single points in four functionals, with PBE0's charges and bond orders, in the DFT code (73 atoms): 62 s on one H200.", "PBE0-D3(BJ) relaxations and vibrations, in the DFT code (2 atoms): 4 s on 4 vCPUs (AMD EPYC).", "single points in four functionals, with PBE0's charges and bond orders, in the DFT code (2 atoms): 9 s on 4 vCPUs (AMD EPYC).", "PBE0-D3(BJ) relaxations and vibrations, in the DFT code (50 atoms): 1,534 s on 32 vCPUs (AMD EPYC).", "single points in four functionals, with PBE0's charges and bond orders, in the DFT code (50 atoms): 335 s on 32 vCPUs (AMD EPYC).", "PBE0-D3(BJ) relaxations and vibrations, in the DFT code (25 atoms): 99 s on 8 vCPUs (AMD EPYC).", "single points in four functionals, with PBE0's charges and bond orders, in the DFT code (25 atoms): 102 s on 8 vCPUs (AMD EPYC).", "PBE0 single points without and with spin–orbit coupling, in the DFT code (73 atoms): 78 s on 32 vCPUs (AMD EPYC).", "PBE0 single points without and with spin–orbit coupling, in the DFT code (2 atoms): 3 s on 4 vCPUs (AMD EPYC).", "PBE0 single points without and with spin–orbit coupling, in the DFT code (50 atoms): 56 s on 16 vCPUs (AMD EPYC).", "PBE0 single points without and with spin–orbit coupling, in the DFT code (25 atoms): 17 s on 8 vCPUs (AMD EPYC).", "search for the saddle point, with the learned potential OrbMol-v2 (75 atoms): 5,640 s on 4 vCPUs (AMD EPYC)."]}